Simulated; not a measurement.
{"formula": "CuGaSe2", "space_group": "I-42d", "property": "effective masses", "method": {"name": "r²SCAN without spin–orbit coupling or phonons, as the bare bands' conductivity masses, averaged over each edge's carriers at 300 K", "program": "The DFT code and BoltzTraP2 26.3.1"}, "notes": ["A carrier's mass is the harmonic mean over directions.", "The distance to the next band is the least at one k-point, among the states within 0.1 eV of the edge.", "The remaining notes are on the crystal's structure and ground state.", "r²SCAN puts Cu's and Ag's filled d levels too high, so such a compound's gap is typically 0.6 to 1.1 eV too narrow, and can close."], "caution": "Some of these results are doubtful; see the notes after them.", "values": {"electron_mass_mₑ": 0.092, "electron_masses_by_direction_mₑ": {"in the ab plane": 0.094, "along c": 0.086}, "electron_density_of_states_mass_mₑ": 0.084, "effective_density_of_conduction_states_at_300_K_per_cm3": 6.1e+17, "conduction_bottom_at": "Γ", "distance_to_the_next_conduction_band_eV": 1.49, "hole_mass_mₑ": 0.63, "hole_masses_by_direction_mₑ": {"in the ab plane": 0.74, "along c": 0.49}, "hole_density_of_states_mass_mₑ": 0.74, "effective_density_of_valence_states_at_300_K_per_cm3": 1.6e+19, "valence_top_at": "Γ", "distance_to_the_next_valence_band_eV": 0.03}, "measured": ["Measured: hole mass 1.2 m_e."], "structure": {"cell": {"a": 5.608, "c": 11.097}, "sites": [["Cu", "4a", 0, 0, 0], ["Ga", "4b", 0, 0, 0.5], ["Se", "8d", 0.2464, 0.25, 0.125]], "relaxed_in": "r²SCAN", "starting_structure": "a measured one from the Crystallography Open Database"}, "ground_state": {"method": "r²SCAN", "program": "dft", "energy_above_hull_meV_per_atom": 0, "magnetic_order": "none"}, "notes_on_the_results": {"notes": ["The gap of these bands, 0.57 eV, is well under HSE06's with spin–orbit coupling, 1.32, so a light band's mass is probably too light."], "on_the_method": {"known_error": "These bands' gap is far from HSE06's, which our tests don't cover, and a light band's mass can then be off by a factor of two or more."}}, "run_times": {"this_property": ["r²SCAN single point with band energies, 2 runs (8 atoms, 147 k-points): 15 s (bands at 38 k-points) and 37 s (bands at 137 k-points) on 4 vCPUs.", "r²SCAN single point with band energies, 4 runs (8 atoms, 147 k-points): from 13 s (bands at 203 k-points) to 36 s (bands at 320 k-points) on 16 vCPUs (AMD EPYC), summing to 86 s.", "BoltzTraP2, band interpolation and Boltzmann transport (8 atoms, 4 bands, 592 irreducible k-points): 14 s on 4 vCPUs (Intel Xeon).", "Together these used 27 vCPU-minutes."]}}